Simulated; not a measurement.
{"formula": "(NH4)2Mn(SO4)F3", "space_group": "P2_1/c", "property": "orbital make-up of the electronic states", "method": {"name": "r²SCAN+U+rVV10 (U = 1.7 eV on Mn), with Löwdin's projections of the states", "program": "our DFT code", "known_error": "In our tests on eleven compounds of Cr to Ni, VASP's U, which acts on other orbitals than our DFT code's, gave the d states 1 to 9 points more of the valence edge, in one made the lowest empty state another band's, and moved the d states' centre up by up to 0.4 eV and the anion's p down by up to 0.6 in the five where those were compared, while another choice of orbitals often changes a share by 10 to 60% of itself."}, "notes": ["Our DFT code projects the states on free atoms' orbitals, made orthogonal by Löwdin's method, and our own script averages over energy, so counts and shares are approximate.", "A shell's centre is the mean energy of the middle 80% of its filled states, over all its element's atoms, and its marks are the means around their 10% and 90% points. Its count includes its share of the bonds, so a formally empty shell has one too.", "What a shell has below the lowest energy that is counted, as in the 2s bands of N, O and F, is left out, so its count can be short.", "Energies are from the valence-band top, and states are counted down to −12 eV. A shell may have gaps between its marks, so its centre is a mean and needn't be a level. Weight in a distant band can pull a mark far out, and the centre too.", "The U lowers the filled states of the shell that it acts on and raises the empty ones, so these figures depend on its size.", "The shares of the highest filled and the lowest empty state are means over any states that are degenerate with them. Those within 0.3 eV can differ, since a flatter band nearby can outweigh that state.", "The rest of the states lies in shells that aren't named, such as most elements' outer s, or in no orbital, as between the atoms. Most metals' empty p shells aren't projected on, so their neighbours' counts and shares take in part of that weight.", "The remaining notes are on the crystal's structure and ground state.", "In our tests on oxides, the gap in r²SCAN with a U missed measured ones by 0.5 eV on average, and was about as often too wide as too narrow.", "r²SCAN+U+rVV10 can choose the wrong magnetic order, or give one to a crystal that really has none."], "caution": "The crystal's structure or ground state is in some doubt; see the notes after the results.", "values": {"filled_shells": {"N 2p": {"electrons_per_atom": 4.2, "centre_eV": -7.15, "lower_mark_eV": -7.7, "upper_mark_eV": -4.9}, "H 1s": {"electrons_per_atom": 0.4, "centre_eV": -7.4, "lower_mark_eV": -7.9, "upper_mark_eV": -6.5}, "Mn 3d": {"electrons_per_atom": 4.8, "centre_eV": -3.45, "lower_mark_eV": -5.6, "upper_mark_eV": -0.8}, "S 3p": {"electrons_per_atom": 1.2, "centre_eV": -6.7, "lower_mark_eV": -7.8, "upper_mark_eV": -4.1}, "O 2p": {"electrons_per_atom": 4.9, "centre_eV": -3.45, "lower_mark_eV": -7.7, "upper_mark_eV": -1.1}, "F 2p": {"electrons_per_atom": 5.7, "centre_eV": -3.47, "lower_mark_eV": -5.2, "upper_mark_eV": -2.0}}, "shares_within_0.3_eV_of_the_valence_band_top_percent": {"Mn 3d": 45, "O 2p": 35, "F 2p": 16, "the rest": 3}, "shares_within_0.3_eV_of_the_conduction_band_bottom_percent": {"Mn 3d": 61, "F 2p": 25, "O 2p": 7, "the rest": 6}, "shares_of_the_highest_filled_state_percent": {"Mn 3d": 42, "O 2p": 41, "F 2p": 14, "the rest": 3}, "shares_of_the_lowest_empty_state_percent": {"Mn 3d": 62, "F 2p": 24, "O 2p": 7, "the rest": 6}}, "structure": {"cell": {"a": 7.345, "b": 11.012, "c": 8.724, "beta": 91.79}, "sites": [["N", "4e", 0.1821, 0.1849, 0.329], ["N", "4e", 0.3103, 0.6837, 0.8262], ["H", "4e", 0.052, 0.1541, 0.3479], ["H", "4e", 0.1773, 0.2229, 0.8126], ["H", "4e", 0.236, 0.6614, 0.9201], ["H", "4e", 0.2292, 0.1416, 0.2344], ["H", "4e", 0.2552, 0.6455, 0.7288], ["H", "4e", 0.2623, 0.165, 0.4242], ["H", "4e", 0.3176, 0.7763, 0.816], ["H", "4e", 0.4408, 0.6504, 0.843], ["Mn", "2a", 0, 0, 0], ["Mn", "2b", 0.5, 0, 0], ["S", "4e", 0.2503, 0.4996, 0.1954], ["O", "4e", 0.1107, 0.0606, 0.7901], ["O", "4e", 0.1659, 0.5957, 0.1017], ["O", "4e", 0.3408, 0.0922, 0.6037], ["O", "4e", 0.3893, 0.5601, 0.3018], ["F", "4e", 0.0334, 0.6576, 0.4516], ["F", "4e", 0.2425, 0.0039, 0.1021], ["F", "4e", 0.4728, 0.1569, 0.9429]], "relaxed_in": "r²SCAN+U+rVV10 (U = 1.7 eV on Mn)", "starting_structure": "a measured one from the Crystallography Open Database"}, "ground_state": {"method": "r²SCAN+U+rVV10", "program": "our DFT code", "energy_above_hull_meV_per_atom": 1, "magnetic_order": "antiferromagnetic"}, "notes_on_the_results": {"notes": ["The remaining notes are on the crystal's structure and ground state.", "The electrons with a U may settle in several states, and this is the lowest that a search found in this cell."]}, "run_times": {"this_property": ["Our DFT code, r²SCAN+U+rVV10 single point with density of states (76 atoms, 36 k-points, 280-point k-mesh for the density of states, spin-polarised): 8.3 min on 16 vCPUs (AMD EPYC)."]}}